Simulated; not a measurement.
{"formula": "Ca2IrPd3Sn4", "space_group": "P-4m2", "property": "optical response and colour of a metal", "method": {"name": "r²SCAN", "program": "dft", "known_error": "In our tests on 21 metals, its reflectance near 633 nm missed the measured one by 4 percentage points in the median, but by 19 to 28 in copper, TiN and AuAl₂, and in an earlier test by 38 in VN."}, "notes": ["The spectrum is that of independent particles, without local fields or spin–orbit coupling. The free electrons' damping isn't calculated, but taken as 0.1 eV. The transitions between bands are smeared by 0.1 eV, and their lifetimes, which would smooth peaks and dips, are left out.", "A reflectance is a flat surface's at normal incidence, and the colour is that of its mirror reflection in daylight. They and ε are means over polarisations. The film is free-standing and has that mean ε, and the sunlight is AM1.5G. The sphere is far smaller than the wavelength, and a value for a range is a mean over photon energy.", "The lowest plasmon is taken as the first energy at which ε₁ rises through zero with an ε₂ under 2, or under 5 if that zero is sharp. The strongest peak of energy loss can lie far higher. Over 8 eV ε₁ often grazes zero, so the plasmon can be many eV wide, and another zero could have counted. Its energy hasn't been tested against measurement."], "structure": {"cell": {"a": 4.392, "c": 11.335}, "sites": [["Ca", "2g", 0, 0.5, 0.2456], ["Ir", "1a", 0, 0, 0], ["Pd", "1b", 0.5, 0.5, 0], ["Pd", "2g", 0, 0.5, 0.6406], ["Sn", "1c", 0.5, 0.5, 0.5], ["Sn", "1d", 0, 0, 0.5], ["Sn", "2g", 0, 0.5, 0.8707]], "relaxed_in": "r²SCAN", "starting_structure": "a calculated one from the Alexandria database"}, "values": {"unscreened_plasma_energy_of_free_electrons_eV": 4.44, "least_unscreened_plasma_energy_over_polarisations_eV": 1.89, "polarisation_of_plasmon_and_onset": "across c", "lowest_plasmon_eV": 12.55, "interband_onset_eV": null, "reflectance_percent": {"450 nm": 47, "550 nm": 61, "633 nm": 67, "650 nm": 67}, "permittivity_at_633_nm": {"ε1": -10, "ε2": 13}, "interband_ε2": {"0.5 eV": 51, "0.75 eV": 46, "1 eV": 38, "1.25 eV": 33, "1.5 eV": 24, "2 eV": 12, "3 eV": 5.5, "5 eV": 6.7}, "plasmonic_quality_−ε1/ε2_at_633_nm": 0.77, "colour_CIELAB": {"L*": 82, "a*": 2, "b*": 14, "C*": 14}, "sunlight_absorbed_by_an_opaque_piece_percent": 36, "daylight_through_a_10_nm_film_percent": 39, "width_of_hyperbolic_range_eV": 0.0, "absorption_of_a_small_sphere_in_water_um2_per_um3": {"400 to 700 nm": 30, "700 to 1350 nm": 4.6}, "mean_interband_ε2_from_800_to_2500_nm": 38}, "ground_state": {"method": "r²SCAN", "program": "dft", "energy_above_hull_meV_per_atom": 36, "magnetic_order": "none"}, "notes_on_the_results": {"notes": ["The free electrons' plasma energy is 4.44 eV (5.3 across c and 1.9 along c). The plasmon is given for light polarised across c, where the crystal conducts best. That polarisation's ε₁ first rises through zero at 3.28 eV, but with an ε₂ of 5.3 that is too damped to count as a plasmon. The lowest zero that is sharp, or has little loss, is the plasmon at 12.55 eV.", "Up to 8 eV, the mean ε₂ of the transitions between bands has a local peak of 8.5 at 3.7 eV. For light polarised across c, the ε₂ of the transitions between bands is already over 1 at 0.3 eV, the lowest energy that is looked at, so no onset is given. A clear window, in which it stays under 1 just above the plasmon, is looked for only where the plasmon lies under 5 eV.", "At 633 nm, depending on the polarisation, it reflects 68% across c and 63% along c, a contrast of 5 points.", "Between 0.5 and 5 eV, a small sphere of it in water absorbs with its most prominent peak at 2.96 eV, where its cross-section for each volume is 47 μm² per μm³ and ε is −2.6 + 5.7i for the polarisation that absorbs most. By 5 eV that cross-section has risen further, to 63. The sphere's plasmon needs ε₁ near −3.5 and a small ε₂.", "From 4.54 eV to 5.68 eV, ε₁ is negative for one polarisation and positive for another, and that is the widest of several such stretches. But to count as hyperbolic it has to be larger in size than ε₂ in both, and no such range is 0.05 eV wide. Within that stretch it comes nearest at 4.84 eV, where ε is 0.59 + 6.0i across c and −0.79 + 8.2i along c."]}, "run_times": {"this_property": ["r²SCAN single point with independent-particle optics (10 atoms, 294 k-points, 147-point k-mesh for the optics, 169 bands, k·p interpolation between the k-points): 2.1 min on 4 vCPUs (AMD EPYC)."]}}